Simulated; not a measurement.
{"formula": "Ag3NpI2Br6", "space_group": "C2/m", "property": "magnetic ground state among collinear orders", "method": {"name": "r²SCAN+U (U = 1 eV on Np)", "program": "dft", "known_error": "Our tests don't give its error for the magnetic order of a compound of Np or Pu, and it can choose the wrong order, or give one to a crystal that really has none."}, "notes": ["The moments are spins alone, and a site's is that within a sphere whose radius is about 0.4 of its atom's shortest bond.", "A label such as Ag2 counts that element's sites, in the structure's order.", "The values with spin–orbit coupling rest on a further run, with no atom moved and the spins started along c. All the others leave it out. A small change in an actinide's spin doesn't show that the coupling matters little.", "The moments on neptunium are the spins alone, without the orbital moment, which opposes the spin and is usually as large or larger. The real moments on neptunium, and their order, may be quite different, or they may vanish."], "caution": "Some of these results are doubtful; see the notes after them.", "values": {"magnetic_order": "antiferromagnetic", "kind_of_order_is_decided_in_this_method": true, "net_moment_μB_per_formula_unit": 0.0, "site_moments_μB": {"Ag2": [0.08, -0.08], "Np": [3.02, -3.02], "I": [0.08, -0.08], "Br1": [0.06, -0.06], "Br2": [0.05, -0.05]}, "with_spin_orbit": {"sizes_of_spin_moments_μB": {"Np": 2.86}}, "without_it_on_the_same_k_points": {"sizes_of_spin_moments_μB": {"Np": 3.02}}, "list_of_orders": [{"order": "the ground state's order (spins opposed in all of the Np–Np pairs at 6.58 Å, none at 8.15 Å and none at 8.23 Å)", "energy_meV_per_magnetic_atom": -5.1}, {"order": "parallel spins", "energy_meV_per_magnetic_atom": 0}, {"order": "spins opposed in all of the Np–Np pairs at 6.58 Å, all at 8.15 Å and half at 8.23 Å", "energy_meV_per_magnetic_atom": 0.1}, {"order": "spins opposed in none of the Np–Np pairs at 6.58 Å, all at 8.15 Å and half at 8.23 Å", "energy_meV_per_magnetic_atom": 1.8}]}, "structure": {"cell": {"a": 14.306, "b": 8.154, "c": 6.575, "beta": 94.48}, "sites": [["Ag", "2a", 0, 0, 0], ["Ag", "4f", 0.25, 0.25, 0.5], ["Np", "2d", 0, 0.5, 0.5], ["I", "4i", 0.1719, 0, 0.2394], ["Br", "4i", 0.3483, 0, 0.7438], ["Br", "8j", 0.0838, 0.2549, 0.7462]], "relaxed_in": "r²SCAN+U (U = 1 eV on Np)", "starting_structure": "a calculated one from the Alexandria database"}, "ground_state": {"method": "r²SCAN+U", "program": "dft", "energy_above_hull_meV_per_atom": 36}, "notes_on_the_results": {"notes": ["By their coarse meshes of k-points, the list's energies can be several meV off.", "Spins are opposed in all of the Np–Np pairs at 6.58 Å and in none at 8.15 Å. The spins form alternating (001) layers, 6.6 Å apart. With its spins parallel, the net moment is 2.42 μB per formula unit, which counts the spin outside the spheres too.", "This is the lowest state found from 16 collinear starts. The list's distances and energies, per Np, are from rougher runs with fewer k-points, on the structure relaxed from parallel spins. With the full k-points, and relaxed only where that promised a gain, this state lies 6.7 meV per Np below parallel spins. Relaxing this order promised next to no gain, so its structure is the one to which the parallel start relaxed. The list leaves out further states, from +3.0 up.", "The electrons with a U may settle in several states, and this is the lowest that a search found in this cell.", "The ground state's Fermi level lies about 0.2 eV below a gap of about 0.7 eV, with 2 holes between them for every 24 atoms.", "The crystal comes out as a metal with its U, which suits insulators: a U favours moments, and an order of charges or orbitals that would open a gap can be missed."]}}